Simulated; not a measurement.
{"formula": "HfO2", "space_group": "Pca2_1", "property": "a dopant's or impurity's charge states, levels and formation energy", "of": {"defect": "interstitial Ar"}, "series": ["Guests between the atoms in HfO2 (Pca2_1)", "Ar between the atoms in different crystals"], "results": {"r²SCAN": {"method": {"name": "r²SCAN supercell at one k-point, searched from several starting structures in PBEsol, corrected for its size, and set against HSE06's band edges, with the energies of the states that are stable or nearly so from a larger supercell of 192 atoms", "program": "VASP 6.6.1 for the supercells and the alignment of the band edges, and our DFT code for the host's permittivities, gap in HSE06 and competing phases, with our own scripts for the search, the relaxations and the size correction", "known_error": "As it's run here, against 10 measured levels of interstitials (all in Si or Ge), this method was 0.08 eV off on average, or 7% of the gap (18% at worst), where guessing mid-gap is 27% off. Any that it didn't find in the gap (2) count as at its edge. That passed our mark. The tests of the method as it's run here weren't blind: the calculation, and our rules for which values count, were refined after results on those cases had been seen, though nothing was fitted to them. Formation energies were checked only for 8 interstitial 3d metals in Si, and were 0.43 eV (16%) from measured ones on average, and mostly too low.", "formation_energies": "They are VASP's, all raised by 0.16 eV, which is our DFT code's difference from it on single points at a charge of 0, each with its own elements. That is because VASP's PAW files here are lighter. At a charge of +3 the shifted energy still lies about 0.18 eV above our DFT code's."}, "values": {"host_band_gap_in_HSE06_eV": 6.08, "stable_charges": [3, 2, 0, -1, -2], "further_charges_may_be_stable": true, "transition_levels": [{"charges": "+3/+2", "above_valence_band_eV": 0.55, "below_conduction_band_eV": 5.53}, {"charges": "+2/0", "above_valence_band_eV": 1.55, "below_conduction_band_eV": 4.54}, {"charges": "0/-1", "above_valence_band_eV": 4.99, "below_conduction_band_eV": 1.1}, {"charges": "-1/-2", "above_valence_band_eV": 5.02, "below_conduction_band_eV": 1.06}], "formation_energy_with_fermi_level_at_valence_band_top_eV": {"+3": 3.74, "+2": 4.29, "+1": 6.13, "0": 7.38, "-1": 12.37, "-2": 17.39}, "formation_energy_with_fermi_level_in_mid_gap_eV": 7.38, "growth_for_these_energies": {"favours_the_defect": "most", "chemical_potentials_from_elements_at_0_K_eV": {"Ar": 0.0}, "in_equilibrium_with": ["elemental Ar"]}, "unpaired_electrons": {"+3": 1, "+2": 0, "0": 0, "-1": 1, "-2": 0}, "capture_of_a_carrier": {"charge_before": 2, "captures": "electron", "zero_phonon_line_eV": 4.25, "relaxation_energy_eV": null, "mean_phonon_energy_meV": null, "huang_rhys_factor": null, "classical_barrier_to_nonradiative_capture_eV": null, "emission_peak_if_radiative_eV": null, "emission_width_at_300_K_eV": null}}, "bader_charges": {"method": "Bader's partition of r²SCAN's density in our DFT code, on VASP's structures and spins, in units of e. They are usually much smaller than formal charges.", "by_the_cell's_charge": {"+4": {"guest": -0.01, "nearest_neighbours": [{"element": "Hf", "count": 3, "mean_charge": 2.68, "in_the_perfect_crystal": 2.74}, {"element": "O", "count": 9, "mean_charge": -1.21, "in_the_perfect_crystal": -1.37}]}, "+3": {"guest": -0.02, "nearest_neighbours": [{"element": "Hf", "count": 3, "mean_charge": 2.68, "in_the_perfect_crystal": 2.74}, {"element": "O", "count": 9, "mean_charge": -1.26, "in_the_perfect_crystal": -1.37}]}, "+2": {"guest": -0.03, "nearest_neighbours": [{"element": "Hf", "count": 3, "mean_charge": 2.67, "in_the_perfect_crystal": 2.74}, {"element": "O", "count": 10, "mean_charge": -1.29, "in_the_perfect_crystal": -1.37}]}, "0": {"guest": -0.04, "nearest_neighbours": [{"element": "Hf", "count": 3, "mean_charge": 2.68, "in_the_perfect_crystal": 2.74}, {"element": "O", "count": 8, "mean_charge": -1.36, "in_the_perfect_crystal": -1.37}]}, "−1": {"guest": -0.05, "nearest_neighbours": [{"element": "Hf", "count": 3, "mean_charge": 2.57, "in_the_perfect_crystal": 2.74}, {"element": "O", "count": 8, "mean_charge": -1.36, "in_the_perfect_crystal": -1.37}]}, "−2": {"guest": -0.05, "nearest_neighbours": [{"element": "Hf", "count": 3, "mean_charge": 2.45, "in_the_perfect_crystal": 2.74}, {"element": "O", "count": 8, "mean_charge": -1.36, "in_the_perfect_crystal": -1.37}]}}}, "second_code": {"method": "Our DFT code repeated the stable states in r²SCAN as single points on VASP's structures and spins, with its own PAW files and its own energies of the elements. It then searched each for a lower electronic state, with the spin free and the atoms held. The structures, the band edges, any change in a larger supercell and any hydrogen-like estimate are taken from the first calculation, so those aren't checked.", "levels_above_valence_band": {"(+3/+2)": {"VASP_eV": 0.55, "dft_eV": 0.62, "difference_as_percent_of_the_gap": 1.1}, "(+2/0)": {"VASP_eV": 1.55, "dft_eV": 1.6, "difference_as_percent_of_the_gap": 0.9}, "(0/−1)": {"VASP_eV": 4.99, "dft_eV": 4.95, "difference_as_percent_of_the_gap": -0.5}, "(−1/−2)": {"VASP_eV": 5.02, "dft_eV": 5.01, "difference_as_percent_of_the_gap": -0.2}}, "formation_energy_from_the_elements_in_mid_gap": {"VASP_eV": 7.23, "dft_eV": 7.38, "difference_as_percent": 2.2}, "search_by_charge": {"+4": "It found no state more than 0.05 eV lower.", "+3": "It found no state more than 0.05 eV lower.", "+2": "It found no state more than 0.05 eV lower.", "0": "It found no state more than 0.05 eV lower.", "−1": "It found no state more than 0.05 eV lower.", "−2": "It found no state more than 0.05 eV lower."}}, "g0w0": {"method": "Our DFT code ran G₀W₀ from r²SCAN, without spin–orbit coupling, on the host's own cell, with a k-mesh of 3×3×3, and on the defect's closed shells, with the supercell's 96 sites and one k-point. A closed shell's quasiparticle gives the level with the atoms held, and our own code corrects that for the cell's size, taking its charge as a point. VASP's energy of the relaxation that follows is added where an electron leaves, and subtracted where one arrives. A level that takes several electrons at once is the mean of its steps. These levels weren't converged in the cell's size or checked against measurements, and a d or f level can depend strongly on the functional from which G₀W₀ starts.", "host's_gap_eV": 6.45, "levels": {"(+3/+2)": {"r²SCAN's_level_as_percent_of_HSE06's_gap": 9, "no_value_in_G₀W₀": "Some of the charge went to a band."}, "(+2/0)": {"r²SCAN's_level_as_percent_of_HSE06's_gap": 25, "G₀W₀'s_level_above_its_valence_band_eV": 1.7, "as_percent_of_its_gap": 26, "steps": [{"from_charge": 2, "to_charge": 1, "G₀W₀'s_level_with_the_atoms_held_eV": 6.0, "r²SCAN's_relaxation_energy_eV": 3.48, "change_in_a_larger_supercell_eV": -0.17, "doubt": "With the atoms held in the first supercell, the carrier may be mixed with its band, so this relaxation energy isn't settled, and the level is less sure."}, {"from_charge": 0, "to_charge": 1, "G₀W₀'s_level_with_the_atoms_held_eV": 0.21, "r²SCAN's_relaxation_energy_eV": 0.89, "change_in_a_larger_supercell_eV": -0.06}]}, "(0/−1)": {"r²SCAN's_level_as_percent_of_HSE06's_gap": 82, "G₀W₀'s_level_above_its_valence_band_eV": 5.45, "as_percent_of_its_gap": 84, "steps": [{"from_charge": 0, "to_charge": -1, "G₀W₀'s_level_with_the_atoms_held_eV": 6.31, "r²SCAN's_relaxation_energy_eV": 0.84, "change_in_a_larger_supercell_eV": -0.03}]}, "(−1/−2)": {"r²SCAN's_level_as_percent_of_HSE06's_gap": 83, "G₀W₀'s_level_above_its_valence_band_eV": 5.13, "as_percent_of_its_gap": 80, "steps": [{"from_charge": -2, "to_charge": -1, "G₀W₀'s_level_with_the_atoms_held_eV": 3.88, "r²SCAN's_relaxation_energy_eV": 1.35, "change_in_a_larger_supercell_eV": -0.09}]}}}}, "HSE06": {"method": {"name": "HSE06 supercell at one k-point, with the atoms relaxed from where r²SCAN left them after a search in PBEsol, and corrected for its size, with r²SCAN's changes of energy in a larger supercell of 192 atoms", "program": "Our DFT code, after the semilocal runs in VASP 6.6.1, with our own scripts for the search, the relaxations and the size correction", "known_error": "As it's run here, against 9 measured levels of interstitials (all in Si or Ge), this method was 0.13 eV off on average, or 12% of the gap (28% at worst), where guessing mid-gap is 26% off. Any that it didn't find in the gap (2) count as at its edge. That missed our pass mark, since it lacked over a fifth of the levels. It gave no value for 1 more. The tests of the method as it's run here weren't blind: the calculation, and our rules for which values count, were refined after results on those cases had been seen, though nothing was fitted to them."}, "values": {"host_band_gap_eV": 6.09, "stable_charges": null, "transition_levels": [{"charges": "+2/0", "above_valence_band_eV": 1.69, "below_conduction_band_eV": 4.4}, {"charges": "0/-2", "above_valence_band_eV": 5.08, "below_conduction_band_eV": 1.01}]}}, "DD-RSH-CAM": {"method": {"name": "DD-RSH-CAM supercell at one k-point, with the atoms relaxed from where r²SCAN left them after a search in PBEsol, and corrected for its size, with r²SCAN's changes of energy in a larger supercell of 192 atoms", "program": "Our DFT code, after the semilocal runs in VASP 6.6.1, with our own scripts for the search, the relaxations and the size correction", "known_error": "As it's run here, against 9 measured levels of interstitials (all in Si or Ge), this method was 0.23 eV off on average, or 20% of the gap (54% at worst), and mostly too high, where guessing mid-gap is 26% off. Any that it didn't find in the gap (2) count as at its edge. That missed our pass mark, since it lacked over a fifth of the levels. It gave no value for 1 more. The tests of the method as it's run here weren't blind: the calculation, and our rules for which values count, were refined after results on those cases had been seen, though nothing was fitted to them."}, "values": {"host_band_gap_eV": 7.12, "stable_charges": null, "transition_levels": [{"charges": "+2/0", "above_valence_band_eV": 2.37, "below_conduction_band_eV": 4.75}, {"charges": "0/-2", "above_valence_band_eV": 5.79, "below_conduction_band_eV": 1.33}]}}}, "agreement": "This defect has no settled list of stable charges in HSE06 or DD-RSH-CAM, so the functionals aren't compared on those, or on whether it has donor or acceptor levels. Of the levels that can be compared, (+2/0) differs most: r²SCAN, HSE06 and DD-RSH-CAM put it 25%, 28% and 33% of the way up their gaps, and differ by 8% of the gap. These results aren't independent: the hybrids start from r²SCAN's structures and spins, or from each other's, and try no other charge, and r²SCAN takes HSE06's band edges.", "formation_energy_from_the_elements_in_mid_gap": {"about": "The guest comes from its element at 0 K, and any atom that it replaces returns to its own, so no compound limits their chemical potentials. The Fermi level is in the middle of HSE06's gap, and each method has its own lowest charge there. The elements have r²SCAN's structures and magnetic orders in each method, but for weak moments and moves worth under 0.05 eV, and any change that r²SCAN found in a larger supercell is added in each. Unless it's noted otherwise, the r²SCAN and rev-vdW-DF2 values are VASP's, shifted by our DFT code's difference from it on single points in r²SCAN. The HSE06 value comes from the same code and supercells as its levels, with no dispersion forces. The rev-vdW-DF2 value comes from single points in VASP on r²SCAN's structures and spins, at each charge within 0.5 eV of the lowest in r²SCAN. HSE06's and rev-vdW-DF2's formation energies haven't been checked against measurements.", "r²SCAN": {"program": "VASP, shifted towards our DFT code", "charge": 0, "energy_eV": 7.38}, "HSE06": {"program": "our DFT code", "charge": 0, "energy_eV": 7.67, "by_charge_with_fermi_level_at_valence_band_top_eV": {"+2": 4.28, "0": 7.67, "−2": 17.83}}, "rev-vdW-DF2": {"program": "VASP, shifted towards our DFT code", "charge": 0, "energy_eV": 7.09}, "agreement": {"on_the_sign": "they agree", "spread_eV": 0.58, "spread_as_percent_of_the_mean_size": 8}}, "explaining_quantities": {"about": "These are for the first supercell, and the charges that came out stable, except those whose energy is only an estimate. Each functional relaxes from the last one's structure, and stops once it's predicted to gain under 8 meV more (16 in r²SCAN, after its first step), so distances may be a few hundredths of an Å off its own minimum, or still the last one's. One k-point can split bonds that should be equal, by as much as 6% for a soft centre in a narrow gap, and so a splitting of that size doesn't show a real distortion. A guest's move off its site may be false too. Orbitals are Kohn–Sham ones at the supercell's one k-point, which misses the band edges, and count from that functional's own valence-band top with no correction for the cell's charge, so they aren't transition levels. The nearest atoms needn't all be bonded.", "host_band_edges_on_r²SCAN's_structure_with_the_mean_potentials_aligned": {"r²SCAN": {"valence_band_top_eV": 0.0, "conduction_band_bottom_eV": 4.9}, "HSE06": {"valence_band_top_eV": -0.73, "conduction_band_bottom_eV": 5.36}}, "host_static_permittivity_in_r²SCAN_principal_values": [19.2, 22.0, 23.7], "r²SCAN": {"moments_and_shares": "within VASP's atomic spheres", "by_charge": {"+4": {"is_settled": false, "nearest_atoms_Å": {"Hf": [2.44, 2.45, 2.92], "O": [2.49, 2.55, 2.58, 2.65, 2.76, 2.79, 2.86, 2.92, 2.94]}, "largest_move_of_a_host_atom_Å": 1.46, "the_cell's_moment_μB": 0, "highest_filled_orbital": {"eV": -0.11, "percent_on_the_guest": 0}, "lowest_empty_orbital": {"eV": 4.03, "percent_on_the_guest": 1}}, "+3": {"nearest_atoms_Å": {"Hf": [2.45, 2.52, 2.64], "O": [2.56, 2.57, 2.65, 2.66, 2.7, 2.72, 2.83, 2.88, 2.89]}, "largest_move_of_a_host_atom_Å": 2.38, "the_cell's_moment_μB": 1, "moment_on_the_guest_μB": 0.0, "highest_filled_orbital": {"eV": -0.14, "percent_on_the_guest": 0}, "lowest_empty_orbital": {"eV": 0.27, "percent_on_the_guest": 0}}, "+2": {"nearest_atoms_Å": {"Hf": [2.44, 2.52, 2.57], "O": [2.51, 2.55, 2.57, 2.66, 2.81, 2.84, 2.9, 2.9, 2.91]}, "largest_move_of_a_host_atom_Å": 2.45, "the_cell's_moment_μB": 0, "highest_filled_orbital": {"eV": 0.02, "percent_on_the_guest": 1}, "lowest_empty_orbital": {"eV": 4.56, "percent_on_the_guest": 0}}, "0": {"nearest_atoms_Å": {"Hf": [2.39, 2.56, 2.56], "O": [2.4, 2.41, 2.42, 2.43, 2.73, 2.74, 2.76, 2.79]}, "largest_move_of_a_host_atom_Å": 1.22, "the_cell's_moment_μB": 0, "highest_filled_orbital": {"eV": 0.21, "percent_on_the_guest": 1}, "lowest_empty_orbital": {"eV": 4.74, "percent_on_the_guest": 0}}, "-1": {"nearest_atoms_Å": {"O": [2.41, 2.43, 2.43, 2.45, 2.71, 2.74, 2.74, 2.83], "Hf": [2.43, 2.55, 2.58]}, "largest_move_of_a_host_atom_Å": 1.27, "the_cell's_moment_μB": 1, "moment_on_the_guest_μB": 0.01, "highest_filled_orbital": {"eV": 3.43, "percent_on_the_guest": 1}, "lowest_empty_orbital": {"eV": 4.71, "percent_on_the_guest": 0}}, "-2": {"nearest_atoms_Å": {"O": [2.4, 2.41, 2.45, 2.49, 2.59, 2.71, 2.76, 2.83], "Hf": [2.42, 2.55, 2.56]}, "largest_move_of_a_host_atom_Å": 1.28, "the_cell's_moment_μB": 0, "highest_filled_orbital": {"eV": 3.22, "percent_on_the_guest": 1}, "lowest_empty_orbital": {"eV": 4.81, "percent_on_the_guest": 0}}}}, "HSE06": {"moments_and_shares": "Hirshfeld's and Voronoi's, in our DFT code", "by_charge": {"+4": {"is_settled": false, "nearest_atoms_Å": {"Hf": [2.43, 2.45, 2.9], "O": [2.48, 2.52, 2.56, 2.66, 2.79, 2.8, 2.87, 2.92, 2.95]}, "largest_move_of_a_host_atom_Å": 1.46, "the_cell's_moment_μB": 0, "highest_filled_orbital": {"eV": -0.1, "percent_on_the_guest": 0}, "lowest_empty_orbital": {"eV": 5.71, "percent_on_the_guest": 2}}, "+2": {"is_settled": false, "nearest_atoms_Å": {"Hf": [2.44, 2.51, 2.57], "O": [2.51, 2.54, 2.57, 2.65, 2.82, 2.83, 2.9, 2.91, 2.91]}, "largest_move_of_a_host_atom_Å": 2.45, "the_cell's_moment_μB": 0, "highest_filled_orbital": {"eV": 0.06, "percent_on_the_guest": 1}, "lowest_empty_orbital": {"eV": 5.99, "percent_on_the_guest": 5}}, "0": {"is_settled": false, "nearest_atoms_Å": {"O": [2.39, 2.39, 2.42, 2.43, 2.73, 2.75, 2.77, 2.78], "Hf": [2.4, 2.55, 2.56]}, "largest_move_of_a_host_atom_Å": 1.21, "the_cell's_moment_μB": 0, "highest_filled_orbital": {"eV": 0.2, "percent_on_the_guest": 1}, "lowest_empty_orbital": {"eV": 5.91, "percent_on_the_guest": 4}}, "-2": {"is_settled": false, "nearest_atoms_Å": {"O": [2.39, 2.4, 2.45, 2.48, 2.58, 2.71, 2.77, 2.82], "Hf": [2.43, 2.55, 2.55]}, "largest_move_of_a_host_atom_Å": 1.28, "the_cell's_moment_μB": 0, "highest_filled_orbital": {"eV": 3.73, "percent_on_the_guest": 1}, "lowest_empty_orbital": {"eV": 5.98, "percent_on_the_guest": 1}}}}, "DD-RSH-CAM": {"moments_and_shares": "Hirshfeld's and Voronoi's, in our DFT code", "by_charge": {"+4": {"is_settled": false, "nearest_atoms_Å": {"Hf": [2.43, 2.45, 2.9], "O": [2.48, 2.52, 2.58, 2.66, 2.79, 2.8, 2.88, 2.92, 2.96]}, "largest_move_of_a_host_atom_Å": 1.46, "the_cell's_moment_μB": 0, "highest_filled_orbital": {"eV": -0.12, "percent_on_the_guest": 0}, "lowest_empty_orbital": {"eV": 6.76, "percent_on_the_guest": 2}}, "+2": {"is_settled": false, "nearest_atoms_Å": {"Hf": [2.44, 2.5, 2.57], "O": [2.5, 2.53, 2.56, 2.65, 2.83, 2.83, 2.9, 2.91, 2.92]}, "largest_move_of_a_host_atom_Å": 2.44, "the_cell's_moment_μB": 0, "highest_filled_orbital": {"eV": 0.02, "percent_on_the_guest": 1}, "lowest_empty_orbital": {"eV": 7.01, "percent_on_the_guest": 5}}, "0": {"is_settled": false, "nearest_atoms_Å": {"O": [2.39, 2.39, 2.42, 2.43, 2.74, 2.74, 2.76, 2.78], "Hf": [2.4, 2.55, 2.55]}, "largest_move_of_a_host_atom_Å": 1.22, "the_cell's_moment_μB": 0, "highest_filled_orbital": {"eV": 0.22, "percent_on_the_guest": 1}, "lowest_empty_orbital": {"eV": 6.95, "percent_on_the_guest": 4}}, "-2": {"is_settled": false, "nearest_atoms_Å": {"O": [2.39, 2.39, 2.46, 2.48, 2.58, 2.72, 2.76, 2.82], "Hf": [2.43, 2.55, 2.55]}, "largest_move_of_a_host_atom_Å": 1.29, "the_cell's_moment_μB": 0, "highest_filled_orbital": {"eV": 4.13, "percent_on_the_guest": 1}, "lowest_empty_orbital": {"eV": 7.0, "percent_on_the_guest": 1}}}}}, "structure": {"host": {"relaxed_in": "r²SCAN", "relaxed_by": "our DFT code", "cell": {"a": 5.246, "b": 5.03, "c": 5.059}, "sites": [["Hf", "4a", 0.0325, 0.2329, 0], ["O", "4a", 0.1329, 0.4299, 0.3604], ["O", "4a", 0.2322, 0.9611, 0.75]], "starting_structure": "a calculated one from the Materials Project"}, "defect_in_r²SCAN": {"supercell_vectors_Å": [[10.492, 0.0, 0.0], [5.246, -10.06, 0.0], [5.246, 0.0, -10.118]], "the_16_nearest_atoms_from_the_guest_by_charge_Å": {"+4, not settled": [["Hf", -0.51, 0.98, 2.18], ["Hf", -0.16, -2.13, -1.18], ["O", 0.88, -0.54, -2.26], ["O", 0.26, 2.37, 0.89], ["O", 2.4, -0.93, 0.16], ["O", -1.16, 1.58, -1.79], ["O", -1.92, -1.97, 0.19], ["O", -2.23, 1.44, 0.88], ["O", 0.77, -0.55, 2.7], ["O", -1.77, -0.85, -2.16], ["Hf", 2.58, 0.65, -1.21], ["O", 0.45, -2.82, 0.72], ["Hf", -2.92, 0.61, -1.02], ["O", 1.45, 2.2, -1.72], ["O", -1.88, -0.61, 2.73], ["Hf", -0.27, 3.22, -1.02]], "+3": [["Hf", 0.92, 2.21, 0.51], ["Hf", -2.22, -1.08, 0.48], ["O", 1.22, 0.73, -2.13], ["O", -0.95, -2.21, -0.91], ["Hf", 0.32, -1.28, -2.29], ["O", -1.44, 0.06, 2.23], ["O", 2.49, 0.92, -0.16], ["O", 1.7, -1.91, -0.88], ["O", 1.21, 0.89, 2.27], ["O", -2.72, 0.7, -0.32], ["O", -0.75, -2.26, 1.62], ["O", -0.74, 2.65, -0.87], ["O", -1.33, -0.01, -2.78], ["Hf", 0.32, -0.87, 2.96], ["O", 1.89, -1.82, 1.66], ["O", -0.65, 2.82, 1.69]], "+2": [["Hf", 0.87, 2.14, 0.79], ["O", -1.7, 0.39, 1.81], ["Hf", 0.42, -1.15, -2.2], ["O", -0.91, -2.26, -0.75], ["Hf", -2.22, -1.19, 0.51], ["O", 2.43, 0.84, -0.01], ["O", 1.69, -1.93, -0.71], ["O", -0.8, 2.63, -0.58], ["O", 1.19, 0.8, 2.45], ["O", -2.82, 0.61, -0.2], ["O", 1.21, 0.68, -2.55], ["O", -0.73, -2.15, 1.82], ["O", -1.35, -0.03, -2.59], ["O", 1.93, -1.9, 1.87], ["Hf", 0.48, -0.97, 3.22], ["Hf", 0.7, -3.28, 0.64]], "0": [["Hf", -1.08, -0.57, 2.05], ["O", 1.14, -2.11, 0.14], ["O", 1.26, 1.08, -1.74], ["O", -0.18, 1.29, 2.04], ["O", -1.48, 0.49, -1.86], ["Hf", 2.24, -0.74, -0.98], ["Hf", -0.55, 2.19, -1.19], ["O", 2.55, 0.31, 0.91], ["O", -1.78, -2.04, 0.45], ["O", -2.59, 0.34, 0.91], ["O", 0.54, -1.65, -2.18], ["Hf", 1.79, 1.99, 1.74], ["Hf", -0.45, -3.07, -0.84], ["O", 0.73, 3.16, 0.28], ["O", 0.5, -1.64, 2.81], ["Hf", -3.11, -0.68, -0.91]], "-1": [["O", 1.16, -2.11, 0.09], ["Hf", -1.17, -0.58, 2.05], ["O", 1.29, 1.08, -1.75], ["O", -0.21, 1.29, 2.05], ["O", -1.45, 0.48, -1.92], ["Hf", -0.54, 2.18, -1.22], ["Hf", 2.26, -0.73, -1.02], ["O", -2.57, 0.39, 0.76], ["O", 2.57, 0.29, 0.9], ["O", -1.78, -2.04, 0.41], ["O", 0.56, -1.65, -2.24], ["Hf", 1.78, 1.97, 1.73], ["Hf", -0.43, -3.06, -0.88], ["O", 0.75, 3.15, 0.26], ["O", 0.55, -1.67, 2.78], ["Hf", -3.08, -0.67, -0.97]], "-2": [["O", 1.13, -2.12, 0.06], ["O", 1.26, 1.1, -1.74], ["Hf", -1.28, -0.51, 1.99], ["O", -0.28, 1.3, 2.06], ["O", -1.48, 0.48, -1.95], ["Hf", 2.23, -0.7, -1.03], ["Hf", -0.61, 2.18, -1.2], ["O", -2.49, 0.5, 0.53], ["O", 2.54, 0.31, 0.91], ["O", -1.84, -2.03, 0.37], ["O", 0.52, -1.63, -2.25], ["Hf", 1.74, 2.0, 1.73], ["Hf", -0.47, -3.06, -0.9], ["O", 0.73, 3.14, 0.27], ["O", 0.5, -1.64, 2.76], ["Hf", -3.1, -0.66, -1.01]]}}}, "notes": {"on all the methods": ["Where this defect is positive or negative, the Ar atom itself probably stays neutral, and the carriers lie mostly on the host's atoms, so those levels aren't Ar's own. It wasn't tested whether the same distortion would hold them without the Ar, and no barrier to it was calculated.", "Charges from +4 to −2 were calculated, in a supercell of 96 atoms whose images lie 10.5 Å apart. There, at one mean-value k-point, away from Γ, VASP relaxed 126 defect structures with PBEsol, and then, with r²SCAN, the best at each charge that the defect held. A relaxation stops, often at its first step in the second functional, once it is predicted to gain under 4 meV more in the first or 8 meV in the second (16 after its first step), and that gain is counted. One that runs out of steps may have up to 50 meV left. The size correction (after Kumagai and Oba) uses a static permittivity of 19 to 24 by axis. Of the structures in PBEsol, 84 began from random places, at charges of +4, +3, +2, +1, 0, −1 and −2, and nine of these came to no usable end. Where PBEsol left other forms near the best there, the lowest few were relaxed in r²SCAN too. Last, three in PBEsol began from the best structure of a nearby charge. That stage, with its finds carried to nearby charges, lowered the first supercell's own state by 0.27 eV at +4 and 0.41 eV at +2.", "Only its likeliest places and some random ones were calculated, so a lower one may have been missed.", "A guest that takes a host atom's site, and leaves that atom between the others, can count as this defect too, but the search often misses such forms. The values aren't compared with those of the two as separate defects, which may cost less.", "Only the nearest neighbours are listed, so longer bonds may be left out.", "Every value leaves out spin–orbit coupling, which in r²SCAN narrows the host's gap by 0.05 eV (1%).", "The host was relaxed with its symmetry kept. On a coarser k-mesh that both codes took, VASP's gap with the supercell's PAW files differs from our DFT code's in HSE06 by −0.092 eV (−1.5%), and in DD-RSH-CAM by −0.169 eV (−2.4%). The conduction-band bottom is set by our DFT code's gap, so depths below it from VASP's cells would change by as much against VASP's own.", "DD-RSH-CAM's share of exact exchange comes from the electronic permittivity in r²SCAN, and wasn't made self-consistent. Fitted to the screening in the random-phase approximation on r²SCAN's bands, its inverse range is 1.53 Å⁻¹.", "The search can still miss a lower structure. In 91 settled defects of a random sample, twelve further random starting structures at each charge that they held lowered the least energy at some Fermi level by over 0.1 eV in 11, in r²SCAN's first supercell. The median of those falls was 0.4 eV (17% of the gap), and the largest 1.9 eV. Counting unstable charges too, 27 of 424 states fell by over 0.1 eV. This record's values include no such further random structures.", "At a charge of +4 and +2, the stage with random starts replaced the search's earlier state, for a gain of under 0.5 eV. That earlier state didn't go on to any larger supercell or hybrid, where it could be the lower. ", "To scale any error here, 0.1 eV is 1.6% of this crystal's gap in HSE06. The tests and other runs of ours that the methods' notes cite mostly used earlier builds of the programs."], "on r²SCAN": ["Aligned by the mean electrostatic potential, HSE06's valence-band top lies 0.73 eV below r²SCAN's, and its conduction-band bottom 0.46 eV above r²SCAN's, whose gap is 4.90 eV with the supercell's settings. Unless it is said below, a deep level stays put while those edges move, so its depth changes by that edge's shift.", "With r²SCAN, VASP also relaxed the states that are stable or nearly so in a larger supercell, of 192 atoms whose images lie 14.3 Å apart, and corrected them likewise. That changed their energies by +0.24 eV at +4, +0.14 eV at +3, +0.13 eV at +2, −0.04 eV at +1, −0.10 eV at 0, −0.13 eV at −1 and −0.21 eV at −2. The results include those changes, while the structures and the relaxation that follows a capture are the first cell's. Any other charge takes the change of the nearest one that was repeated. Counting from the valence-band top, the first cell alone gave (+4/+3) at 0.43 eV; (+3/+2) at 0.56 eV; (+2/0) at 1.66 eV; (0/−1) at 5.01 eV; (−1/−2) at 5.11 eV. Not all of that is settled. A still larger cell might move (+4/+3) and (+2/0) by up to as much again, either way.", "The level (+2/0) takes more than one electron at once (negative U), and there the charge +1 lies 0.29 eV higher.", "At a charge of 0, it has 3 Hf at 2.39 to 2.56 Å and 8 O at 2.40 to 2.79 Å, and one O atom has moved 1.2 Å away from it. At a charge of −1, with one unpaired electron and 77% of the atoms' spin on two Hf, it has 8 O at 2.41 to 2.83 Å and 3 Hf at 2.43 to 2.58 Å, and one O atom has moved 1.3 Å away from it. At a charge of +2, it has 3 Hf at 2.44 to 2.57 Å and 10 O at 2.51 to 2.93 Å, and one O atom has moved 2.5 Å away from it, and two O have formed a bond of 1.49 Å. At a charge of −2, it has 8 O at 2.40 to 2.83 Å and 3 Hf at 2.42 to 2.56 Å, and one O atom has moved 1.3 Å away from it. At a charge of +3, with one unpaired electron and 61% of the atoms' spin on two O, it has 3 Hf at 2.45 to 2.64 Å and 9 O at 2.56 to 2.89 Å, and one O atom has moved 2.4 Å away from it, and two O have formed a bond of 1.37 Å.", "At a charge of +2 the defect can capture an electron from the conduction-band bottom, which frees 4.25 eV. The atoms then rearrange, by 16.5 amu^½ Å in mass-weighted distance. An atom moves by 1.5 Å or more, even to the nearest copy of the final structure. Any error in HSE06's gap passes into these energies. This capture is at the level (+2/+1), 1.84 eV above the valence-band top and 4.25 eV below the conduction-band bottom. That isn't among the levels above, since the state at a charge of +1 misses being stable by 0.29 eV where it comes nearest. In that state, with one unpaired electron and 86% of the atoms' spin on two O, it has 8 O at 2.40 to 2.81 Å and 3 Hf at 2.41 to 2.59 Å, and one O atom has moved 1.3 Å away from it. With the atoms held, the captured electron's level lies near its band as the supercell's own run has that, which needn't be at the edge from which these energies count. So it may be mixed with that band's states, which would weaken the forces, and the relaxation energy, the phonons' energy, the Huang–Rhys factor, the barrier and any emission aren't settled. One pair of parabolas doesn't describe so long a move, so the phonons' energy, the Huang–Rhys factor and the barrier can't be trusted. The electron is taken from its band's edge, though by this method it first traps itself in this crystal, by 0.36 eV, which would lower the zero-phonon line by as much. In our tests of an earlier version of this method in GaN, emission peaks were 0.15 to 0.9 eV too low, or 4 to 26% of its gap.", "At a charge of +4, some of the holes are in a bond between the host's own O atoms. In r²SCAN the lowest such bond that we found in the perfect crystal, calculated likewise, has its own level (+2/0) 0.42 eV above the valence-band top. The defect's state in r²SCAN lies about as low as it would with such holes in such bonds far away, so they are taken as the host's, and that method counts no charge from +4 up. Whether a charge more positive than +3 is stable isn't known, since that turns on an energy that this method can't give.", "These numbers aren't settled, and are only for information. With the Fermi level at the valence-band top, the formation energy came out at 3.41 eV at a charge of +4. Counted from the valence-band top, the runs put the level (+4/+3) at 0.33 eV.", "The level (+3/+2) lies inside r²SCAN's own valence band, and would leave the gap if it moved with that edge to HSE06's. By this method, the last hole at a charge of +3 is bound hardly more deeply, if at all, than one that traps itself in the perfect crystal, which gains 0.57 eV with its self-interaction avoided. So it may belong or pass to the host, and that charge may not be stable. The charge −1 is stable by only 0.02 eV, which is within this method's error, so it may not be stable at all. HSE06 often makes so wide a gap too narrow, by a few tenths of an eV or, in the widest, by over 2 eV, so levels may lie further from one edge or both than is given, and one just inside the true gap may be missed. The edges' error also passes into the formation energies of charged states, and of those with a shallow or localised carrier.", "At a charge of +3 or +2, some of the holes are in a bond between the host's own O atoms. In r²SCAN the lowest such bond that we found in the perfect crystal, calculated likewise, has its own level (+2/0) 0.42 eV above the valence-band top. To move two of the defect's holes into one far away would cost 1.54 eV at +3 and 2.25 eV at +2.", "The chemical potentials rest on energies at 0 K in r²SCAN, by our DFT code, of the elements, the host and any competing phases, each relaxed within its symmetry and searched for lower magnetic states in small cells. Those phases were picked from lists of known and predicted crystals by earlier calculations and learned potentials' estimates, so one may have been missed. Unmeasured cells that seem to be only the host with a little of the guest weren't counted.", "Between the charges +4 and +3 this Ar's Bader charge changes by only 0.01 e, so the carriers that make that difference probably lie mostly on the host's atoms.", "Between the charges +3 and +2 this Ar's Bader charge changes by only 0.01 e, so the carriers that make that difference probably lie mostly on the host's atoms.", "Between the charges +2 and 0 this Ar's Bader charge changes by only 0.01 e, so the carriers that make that difference probably lie mostly on the host's atoms.", "Between the charges 0 and −1 this Ar's Bader charge changes by only 0.01 e, so the carriers that make that difference probably lie mostly on the host's atoms.", "Between the charges −1 and −2 this Ar's Bader charge changes by only 0.01 e, so the carriers that make that difference probably lie mostly on the host's atoms.", "At a charge of +3 and +2 it has in effect taken one O's site in the first supercell, so the atom without a site is the host's."], "on HSE06": ["Our DFT code then relaxed the perfect cell and seven of the defect's structures in HSE06, on the same lattice. The perfect cell's atoms moved by up to 0.01 Å, which gained 0.01 eV, and the defect's structures were given the same moves beforehand. The valence-band top and the gap of 6.09 eV are HSE06's by our DFT code for the crystal's own cell, whose atoms were relaxed likewise, but on a k-mesh and with its symmetry kept. That widened the gap by 0.01 eV.", "At a charge of +4, some of the holes are in a bond between the host's own O atoms. In HSE06 the lowest such bond that we found in the perfect crystal, calculated likewise, has its own level (+2/0) 0.56 eV above the valence-band top. The defect's state in HSE06 lies about as low as it would with such holes in such bonds far away, so they are taken as the host's, and that method counts no charge from +4 up. Whether a charge more positive than +2 is stable isn't known.", "At each structure's end our DFT code searched for a lower electronic state, with the net spin free. The atoms were held in that search, so it can miss a state that is lower only once they have moved. For the states that count it found none more than 0.03 eV lower.", "With r²SCAN, VASP also relaxed the states that are stable or nearly so in a larger supercell, of 192 atoms whose images lie 14.3 Å apart, and corrected them likewise. That changed their energies by +0.24 eV at +4, +0.14 eV at +3, +0.13 eV at +2, −0.04 eV at +1, −0.10 eV at 0, −0.13 eV at −1 and −0.21 eV at −2. HSE06 wasn't run in that cell, and its energies at those charges are given the same changes. A still larger cell might move a level by up to as much again, either way. Any other charge takes the change of the nearest one that was repeated.", "As the Fermi level rises through the gap, the defect's charge seems to go from +4 to +2, then 0, then −2. (+4/+2) isn't settled, and came out 0.57 eV above the valence-band top and 5.53 eV below the conduction-band bottom. It takes more than one electron at once, but there the charge +3 lies 0.01 eV higher, so near that a negative U isn't shown. (+2/0) lies 1.69 eV above the valence-band top and 4.40 eV below the conduction-band bottom. It takes more than one electron at once (negative U), and there the charge +1 lies 0.47 eV higher. (0/−2) lies 5.08 eV above the valence-band top and 1.01 eV below the conduction-band bottom. It takes more than one electron at once, but there the charge −1 lies 0.02 eV higher, so near that a negative U isn't shown.", "Counting from the valence-band top, the study from r²SCAN's energies, in HSE06's gap of 6.08 eV on r²SCAN's structure, has (+4/+3) at 0.33 eV; (+3/+2) at 0.55 eV; (+2/0) at 1.55 eV; (0/−1) at 4.99 eV; (−1/−2) at 5.02 eV. Not all of that study's levels are settled.", "At a charge of 0, it has 8 O at 2.39 to 2.78 Å and 3 Hf at 2.40 to 2.56 Å, and one O atom has moved 1.2 Å away from it. At a charge of +2, it has 3 Hf at 2.44 to 2.57 Å and 10 O at 2.51 to 2.94 Å, and one O atom has moved 2.5 Å away from it, and two O have formed a bond of 1.42 Å. At a charge of −2, it has 8 O at 2.39 to 2.82 Å and 3 Hf at 2.43 to 2.55 Å, and one O atom has moved 1.3 Å away from it. At a charge of +4, it has 3 Hf at 2.43 to 2.90 Å and 9 O at 2.48 to 2.95 Å, and 2 O atoms have moved 1.2 to 1.5 Å away from it, and two O have formed a bond of 1.43 Å.", "The defect's own relaxation in HSE06 gained 0.08 eV at +4, 0.17 eV at +3, 0.08 eV at +2, 0.02 eV at +1, 0.02 eV at 0, 0.02 eV at −1 and 0.03 eV at −2.", "The following capture's numbers are only for information, and aren't settled, since one of its two states isn't counted as stable. At a charge of +2 the defect can capture an electron from the conduction-band bottom, which frees 3.93 eV. The atoms then rearrange, by 16.4 amu^½ Å in mass-weighted distance, and give 3.59 eV to phonons, so the emission peaks at 0.34 eV. Of that relaxation, 0.27 eV is the correction for the cell's size, mostly for the ions' polarisation beyond it. The motion and its forces are only those within the cell. An atom moves by 1.5 Å or more, even to the nearest copy of the final structure. Any error in HSE06's gap passes into these energies. So this capture's relaxation probably includes a step from one well to another, which one pair of parabolas doesn't describe, and no phonon energy, Huang–Rhys factor, barrier or width is given. This capture is at the level (+2/+1), 2.16 eV above the valence-band top and 3.93 eV below the conduction-band bottom. That isn't among the levels above, since the state at a charge of +1 misses being stable by 0.47 eV where it comes nearest. In that state, with one unpaired electron and 90% of the atoms' spin on two O, it has 8 O at 2.39 to 2.81 Å and 3 Hf at 2.42 to 2.59 Å, and one O atom has moved 1.3 Å away from it.", "HSE06 often makes so wide a gap too narrow, by a few tenths of an eV or, in the widest, by over 2 eV, so levels may lie further from one edge or both than is given, and one just inside the true gap may be missed.", "At a charge of +2, some of the holes are in a bond between the host's own O atoms. In HSE06 the lowest such bond that we found in the perfect crystal, calculated likewise, has its own level (+2/0) 0.56 eV above the valence-band top. To move two of the defect's holes into one far away would cost 2.27 eV at +2.", "At a charge of +2 it has in effect taken one O's site in the first supercell, so the atom without a site is the host's."], "on DD-RSH-CAM": ["Our DFT code then relaxed the perfect cell and seven of the defect's structures in DD-RSH-CAM, on the same lattice. The perfect cell's atoms moved by up to 0.01 Å, which gained 0.03 eV, and the defect's structures were given the same moves beforehand. The valence-band top and the gap of 7.12 eV are DD-RSH-CAM's by our DFT code for the crystal's own cell, whose atoms were relaxed likewise, but on a k-mesh and with its symmetry kept. That widened the gap by 0.03 eV. DD-RSH-CAM's share of exact exchange falls from 100% at short range to 21% at long range, which is the inverse of the crystal's electronic permittivity, and is half way between at 0.3 Å. Where a band edge is made of d levels whose shell isn't full, DD-RSH-CAM's gap can be far too wide: by 1 to 3 eV in the monoxides from MnO to NiO (Liu et al., 2020, J. Phys.: Condens. Matter 32, 015502). In our tests it is 0.7 eV too wide in TiO₂, whose shell is empty, and in LiCoO₂, whose cobalt has no moment, it is 6.5 eV where HSE06 gives 4.2.", "At a charge of +4, some of the holes are in a bond between the host's own O atoms. In DD-RSH-CAM the lowest such bond that we found in the perfect crystal, calculated likewise, has its own level (+2/0) 1.28 eV above the valence-band top. The defect's state in DD-RSH-CAM lies about as low as it would with such holes in such bonds far away, so they are taken as the host's, and that method counts no charge from +4 up. Whether a charge more positive than +2 is stable isn't known.", "At each structure's end our DFT code searched for a lower electronic state, with the net spin free. The atoms were held in that search, so it can miss a state that is lower only once they have moved. For the states that count it found none more than 0.03 eV lower.", "With r²SCAN, VASP also relaxed the states that are stable or nearly so in a larger supercell, of 192 atoms whose images lie 14.3 Å apart, and corrected them likewise. That changed their energies by +0.24 eV at +4, +0.14 eV at +3, +0.13 eV at +2, −0.04 eV at +1, −0.10 eV at 0, −0.13 eV at −1 and −0.21 eV at −2. DD-RSH-CAM wasn't run in that cell, and its energies at those charges are given the same changes. A still larger cell might move a level by up to as much again, either way. Any other charge takes the change of the nearest one that was repeated.", "As the Fermi level rises through the gap, the defect's charge seems to go from +4 to +2, then 0, then −2. (+4/+2) isn't settled, and came out 1.29 eV above the valence-band top and 5.83 eV below the conduction-band bottom. It takes more than one electron at once, but there the charge +3 lies 0.04 eV higher, so near that a negative U isn't shown. (+2/0) lies 2.37 eV above the valence-band top and 4.75 eV below the conduction-band bottom. It takes more than one electron at once (negative U), and there the charge +1 lies 0.36 eV higher. (0/−2) lies 5.79 eV above the valence-band top and 1.33 eV below the conduction-band bottom. It takes more than one electron at once, but there the charge −1 lies 0.03 eV higher, so near that a negative U isn't shown.", "Counting from the valence-band top, the study from r²SCAN's energies, in HSE06's gap of 6.1 eV, has (+4/+3) at 0.33 eV; (+3/+2) at 0.55 eV; (+2/0) at 1.55 eV; (0/−1) at 4.99 eV; (−1/−2) at 5.02 eV. That puts (+4/+3) 5.75 eV, (+3/+2) 5.53 eV, (+2/0) 4.54 eV, (0/−1) 1.10 eV and (−1/−2) 1.06 eV below HSE06's conduction-band bottom. Not all of that study's levels are settled.", "At a charge of 0, it has 8 O at 2.39 to 2.78 Å and 3 Hf at 2.40 to 2.55 Å, and one O atom has moved 1.2 Å away from it. At a charge of +2, it has 3 Hf at 2.44 to 2.57 Å and 10 O at 2.50 to 2.94 Å, and one O atom has moved 2.4 Å away from it, and two O have formed a bond of 1.41 Å. At a charge of −2, it has 8 O at 2.39 to 2.82 Å and 3 Hf at 2.43 to 2.55 Å, and one O atom has moved 1.3 Å away from it. At a charge of +4, it has 3 Hf at 2.43 to 2.90 Å and 9 O at 2.48 to 2.96 Å, and 2 O atoms have moved 1.2 to 1.5 Å away from it, and two O have formed a bond of 1.41 Å.", "The defect's own relaxation in DD-RSH-CAM gained 0.12 eV at +4, 0.28 eV at +3, 0.11 eV at +2, 0.02 eV at +1, 0.01 eV at 0, 0.02 eV at −1 and 0.03 eV at −2.", "The following capture's numbers are only for information, and aren't settled, since one of its two states isn't counted as stable. At a charge of +2 the defect can capture an electron from the conduction-band bottom, which frees 4.39 eV. Its luminescence isn't settled, since a carrier has a wide orbital, which in so small a cell gains too much by exchange with itself, so these numbers are only for information. The atoms then rearrange, by 16.3 amu^½ Å in mass-weighted distance, and give 3.77 eV to phonons, so the emission peaks at 0.61 eV. Of that relaxation, 0.28 eV is the correction for the cell's size, mostly for the ions' polarisation beyond it. The motion and its forces are only those within the cell. An atom moves by 1.5 Å or more, even to the nearest copy of the final structure. Any error in DD-RSH-CAM's gap passes into these energies. So this capture's relaxation probably includes a step from one well to another, which one pair of parabolas doesn't describe, and no phonon energy, Huang–Rhys factor, barrier or width is given. This capture is at the level (+2/+1), 2.73 eV above the valence-band top and 4.39 eV below the conduction-band bottom. That isn't among the levels above, since the state at a charge of +1 misses being stable by 0.36 eV where it comes nearest. In that state, with one unpaired electron and 91% of the atoms' spin on two O, it has 8 O at 2.39 to 2.81 Å and 3 Hf at 2.42 to 2.58 Å, and one O atom has moved 1.3 Å away from it.", "At a charge of +2, some of the holes are in a bond between the host's own O atoms. In DD-RSH-CAM the lowest such bond that we found in the perfect crystal, calculated likewise, has its own level (+2/0) 1.28 eV above the valence-band top. To move two of the defect's holes into one far away would cost 2.20 eV at +2.", "At a charge of +2 it has in effect taken one O's site in the first supercell, so the atom without a site is the host's."]}, "run_times": ["HSE06 single point, with a search for lower states, in our DFT code, 2 runs (96 to 97 atoms): 877 to 1,725 s each on 8 vCPUs (AMD EPYC, Intel Xeon).", "HSE06 relaxation, with a search for lower states, in our DFT code, 9 runs (96 to 97 atoms): 593 to 8,561 s each on 8 vCPUs (AMD EPYC, Intel Xeon).", "HSE06 band edges of the host in our DFT code (12 atoms): 23 s on 16 vCPUs (AMD EPYC).", "HSE06 relaxation of the host's own cell in our DFT code (12 atoms): 108 s on 8 vCPUs (Intel Xeon).", "HSE06 band edges of the host in our DFT code (12 atoms): 85 s on 8 vCPUs (Intel Xeon).", "DD-RSH-CAM single point, with a search for lower states, in our DFT code, 2 runs (96 to 97 atoms): 1,168 to 5,632 s each on 8 vCPUs (AMD EPYC, Intel Xeon).", "DD-RSH-CAM relaxation, with a search for lower states, in our DFT code, 9 runs (96 to 97 atoms): 1,048 to 13,837 s each on 8 vCPUs (AMD EPYC, Intel Xeon).", "DD-RSH-CAM band edges of the host in our DFT code (12 atoms): 36 s on 16 vCPUs (AMD EPYC).", "DD-RSH-CAM relaxation of the host's own cell in our DFT code (12 atoms): 129 s on 8 vCPUs (AMD EPYC).", "DD-RSH-CAM band edges of the host in our DFT code (12 atoms): 186 s on 8 vCPUs (Intel Xeon).", "HSE06 single point of a reference in our DFT code (1 atoms): 6 s on 8 vCPUs (AMD EPYC).", "r²SCAN single point, with a search for lower states, in our DFT code, 7 runs (96 to 97 atoms): 121 to 520 s each on 8 vCPUs (AMD EPYC, Intel Xeon).", "r²SCAN single point of a reference in our DFT code (1 atoms): 6 s on 8 vCPUs (Intel Xeon).", "G₀W₀ of the host in our DFT code (12 atoms): 14 s on 16 vCPUs (AMD EPYC).", "G₀W₀ of a doped supercell in our DFT code, 4 runs (97 atoms): 103 to 147 s each on 16 vCPUs (AMD EPYC, Intel Xeon)."]}